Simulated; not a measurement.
{"series": "on Si(100)-(2×1), with one H on each dimer atom: Al₂L₆ binds at Si–H and loses L as HL", "what_changes": "the ligand L", "about": "These values are gathered from the members' own records, and the series may have further members that aren't given here. A pair of members is compared in the methods that have both. The methods disagree on it if two put it in opposite orders, each by more than any stated margin, and it's otherwise too close to tell if one is within that margin. Signs are counted likewise. A percentage is null where the mean size is within the margin. Agreement between methods doesn't show that they're right.", "quantities": [{"quantity": "the barrier from the lowest earlier minimum on the surface to the saddle, in eV", "methods_and_checks": [{"for": ["Cl"], "about": "Plane-wave PAW DFT on slabs in VASP 6.6.1, with no zero-point terms. A learned potential proposed the structures, r²SCAN+rVV10 converged them, and any other method is a single point on those. This sort of step hasn't been checked against measurements. Where 17 of our saddles' energies from the gas were set against experiments, mostly for small molecules on silicon and metals, r²SCAN+rVV10 was off by 0.38 eV on average (70% of their mean size), and too low in 16. On the same structures the error was 0.30 eV (55%) in rev-vdW-DF2, 0.28 eV (51%) in RPBE. These checks, and any counts of repeated searches, are from calculations in our DFT code, another code. On our DFT code's structures for 81 cases, VASP's barriers and energies differed from that code's by a mean 0.016 eV in r²SCAN+rVV10 (1.4% of their mean size), by 0.009 eV or less in HSE06-D3(BJ) and RPBE (under 1%), and by 0.031 eV in rev-vdW-DF2 (3%). In the 38 quickest of 64 cases that were repeated whole, r²SCAN+rVV10's values differed by a median 0.013 eV (1%). But three of those searches ended with another path or site, and had values up to fourfold, or 1.5 eV, apart. RPBE has no dispersion term, so can put a state that dispersion binds, as it does a large adsorbed molecule, far too high. The methods' agreement is therefore also counted without it."}, {"for": ["Me"], "about": "Plane-wave PAW DFT on slabs in VASP 6.6.1, with no zero-point terms. A learned potential proposed the structures, r²SCAN+rVV10 converged them, and any other method is a single point on those. This sort of step hasn't been checked against measurements. Where 17 of our saddles' energies from the gas were set against experiments, mostly for small molecules on silicon and metals, r²SCAN+rVV10 was off by 0.38 eV on average (70% of their mean size), and too low in 16. On the same structures the error was 0.30 eV (55%) in rev-vdW-DF2, 0.28 eV (51%) in RPBE. These checks, and any counts of repeated searches, are from calculations in our DFT code, another code. On our DFT code's structures for 81 cases, VASP's barriers and energies differed from that code's by a mean 0.016 eV in r²SCAN+rVV10 (1.4% of their mean size), by 0.009 eV or less in HSE06-D3(BJ) and RPBE (under 1%), and by 0.031 eV in rev-vdW-DF2 (3%). In the 38 quickest of 64 cases that were repeated whole, r²SCAN+rVV10's values differed by a median 0.013 eV (1%). But three of those searches ended with another path or site, and had values up to fourfold, or 1.5 eV, apart. RPBE has no dispersion term, so can put a state that dispersion binds, as it does a large adsorbed molecule, far too high. The methods' agreement is therefore also counted without it. A value “on a cluster” is a hybrid's on the slab, corrected to the named method on a cluster that is cut from it, and so isn't independent of that hybrid's."}], "members": [{"member": "Cl", "note": "Its own record lists a doubt. Its saddle is very loose, or another motion's.", "r²SCAN+rVV10": 1.74, "HSE06-D3(BJ)": 1.63, "rev-vdW-DF2": 1.62, "RPBE": 1.76}, {"member": "Me", "r²SCAN+rVV10": 1.61, "HSE06-D3(BJ)": 1.58, "rev-vdW-DF2": 1.56, "RPBE": 1.85, "ωB97M-V on a cluster": 1.88}], "agreement": {"margin": 0.03, "all methods but RPBE and ωB97M-V on a cluster": {"on_each_member's_sign": {"agree": 2, "disagree": 0}, "on_each_pair's_order": {"agree": 1, "disagree": 0}}, "all methods": {"on_each_member's_sign": {"agree": 2, "disagree": 0}, "on_each_pair's_order": {"agree": 0, "disagree": 1}}, "HSE06-D3(BJ) against r²SCAN+rVV10": {"on_each_member's_sign": {"agree": 2, "disagree": 0}, "on_each_pair's_order": {"agree": 1, "disagree": 0}, "mean_difference": -0.07, "mean_absolute_difference_as_percent_of_the_mean_size": 4.2, "mean_absolute_difference_in_changes_between_members_as_percent_of_their_mean_size": 61.5}, "rev-vdW-DF2 against r²SCAN+rVV10": {"on_each_member's_sign": {"agree": 2, "disagree": 0}, "on_each_pair's_order": {"agree": 1, "disagree": 0}, "mean_difference": -0.085, "mean_absolute_difference_as_percent_of_the_mean_size": 5.1, "mean_absolute_difference_in_changes_between_members_as_percent_of_their_mean_size": 53.8}, "RPBE against r²SCAN+rVV10": {"on_each_member's_sign": {"agree": 2, "disagree": 0}, "on_each_pair's_order": {"agree": 0, "disagree": 1}, "mean_difference": 0.13, "mean_absolute_difference_as_percent_of_the_mean_size": 7.8, "mean_absolute_difference_in_changes_between_members_as_percent_of_their_mean_size": 169.2}}}, {"quantity": "the largest rise on the whole way from the reactants to the products, any desorption included, in eV", "methods_and_checks": [{"for": ["Cl"], "about": "Plane-wave PAW DFT on slabs in VASP 6.6.1, with no zero-point terms. A learned potential proposed the structures, r²SCAN+rVV10 converged them, and any other method is a single point on those. This sort of step hasn't been checked against measurements. Where 17 of our saddles' energies from the gas were set against experiments, mostly for small molecules on silicon and metals, r²SCAN+rVV10 was off by 0.38 eV on average (70% of their mean size), and too low in 16. On the same structures the error was 0.30 eV (55%) in rev-vdW-DF2, 0.28 eV (51%) in RPBE. These checks, and any counts of repeated searches, are from calculations in our DFT code, another code. On our DFT code's structures for 81 cases, VASP's barriers and energies differed from that code's by a mean 0.016 eV in r²SCAN+rVV10 (1.4% of their mean size), by 0.009 eV or less in HSE06-D3(BJ) and RPBE (under 1%), and by 0.031 eV in rev-vdW-DF2 (3%). In the 38 quickest of 64 cases that were repeated whole, r²SCAN+rVV10's values differed by a median 0.013 eV (1%). But three of those searches ended with another path or site, and had values up to fourfold, or 1.5 eV, apart. RPBE has no dispersion term, so can put a state that dispersion binds, as it does a large adsorbed molecule, far too high. The methods' agreement is therefore also counted without it."}, {"for": ["Me"], "about": "Plane-wave PAW DFT on slabs in VASP 6.6.1, with no zero-point terms. A learned potential proposed the structures, r²SCAN+rVV10 converged them, and any other method is a single point on those. This sort of step hasn't been checked against measurements. Where 17 of our saddles' energies from the gas were set against experiments, mostly for small molecules on silicon and metals, r²SCAN+rVV10 was off by 0.38 eV on average (70% of their mean size), and too low in 16. On the same structures the error was 0.30 eV (55%) in rev-vdW-DF2, 0.28 eV (51%) in RPBE. These checks, and any counts of repeated searches, are from calculations in our DFT code, another code. On our DFT code's structures for 81 cases, VASP's barriers and energies differed from that code's by a mean 0.016 eV in r²SCAN+rVV10 (1.4% of their mean size), by 0.009 eV or less in HSE06-D3(BJ) and RPBE (under 1%), and by 0.031 eV in rev-vdW-DF2 (3%). In the 38 quickest of 64 cases that were repeated whole, r²SCAN+rVV10's values differed by a median 0.013 eV (1%). But three of those searches ended with another path or site, and had values up to fourfold, or 1.5 eV, apart. RPBE has no dispersion term, so can put a state that dispersion binds, as it does a large adsorbed molecule, far too high. The methods' agreement is therefore also counted without it. A value “on a cluster” is a hybrid's on the slab, corrected to the named method on a cluster that is cut from it, and so isn't independent of that hybrid's."}], "members": [{"member": "Cl", "note": "Its own record lists a doubt. Its saddle is very loose, or another motion's.", "r²SCAN+rVV10": 1.74, "HSE06-D3(BJ)": 1.63, "rev-vdW-DF2": 1.62, "RPBE": 2.23}, {"member": "Me", "r²SCAN+rVV10": 1.61, "HSE06-D3(BJ)": 1.58, "rev-vdW-DF2": 1.56, "RPBE": 2.24, "ωB97M-V on a cluster": 1.88}], "agreement": {"margin": 0.03, "all methods but RPBE and ωB97M-V on a cluster": {"on_each_member's_sign": {"agree": 2, "disagree": 0}, "on_each_pair's_order": {"agree": 1, "disagree": 0}}, "all methods": {"on_each_member's_sign": {"agree": 2, "disagree": 0}, "on_each_pair's_order": {"agree": 0, "disagree": 0, "too_close_to_tell": 1}}, "HSE06-D3(BJ) against r²SCAN+rVV10": {"on_each_member's_sign": {"agree": 2, "disagree": 0}, "on_each_pair's_order": {"agree": 1, "disagree": 0}, "mean_difference": -0.07, "mean_absolute_difference_as_percent_of_the_mean_size": 4.2, "mean_absolute_difference_in_changes_between_members_as_percent_of_their_mean_size": 61.5}, "rev-vdW-DF2 against r²SCAN+rVV10": {"on_each_member's_sign": {"agree": 2, "disagree": 0}, "on_each_pair's_order": {"agree": 1, "disagree": 0}, "mean_difference": -0.085, "mean_absolute_difference_as_percent_of_the_mean_size": 5.1, "mean_absolute_difference_in_changes_between_members_as_percent_of_their_mean_size": 53.8}, "RPBE against r²SCAN+rVV10": {"on_each_member's_sign": {"agree": 2, "disagree": 0}, "on_each_pair's_order": {"agree": 0, "disagree": 0, "too_close_to_tell": 1}, "mean_difference": 0.56, "mean_absolute_difference_as_percent_of_the_mean_size": 33.4, "mean_absolute_difference_in_changes_between_members_as_percent_of_their_mean_size": 107.7}}}, {"quantity": "the saddle's energy from the gas, in eV", "methods_and_checks": [{"for": ["Cl"], "about": "Plane-wave PAW DFT on slabs in VASP 6.6.1, with no zero-point terms. A learned potential proposed the structures, r²SCAN+rVV10 converged them, and any other method is a single point on those. This sort of step hasn't been checked against measurements. Where 17 of our saddles' energies from the gas were set against experiments, mostly for small molecules on silicon and metals, r²SCAN+rVV10 was off by 0.38 eV on average (70% of their mean size), and too low in 16. On the same structures the error was 0.30 eV (55%) in rev-vdW-DF2, 0.28 eV (51%) in RPBE. These checks, and any counts of repeated searches, are from calculations in our DFT code, another code. On our DFT code's structures for 81 cases, VASP's barriers and energies differed from that code's by a mean 0.016 eV in r²SCAN+rVV10 (1.4% of their mean size), by 0.009 eV or less in HSE06-D3(BJ) and RPBE (under 1%), and by 0.031 eV in rev-vdW-DF2 (3%). In the 38 quickest of 64 cases that were repeated whole, r²SCAN+rVV10's values differed by a median 0.013 eV (1%). But three of those searches ended with another path or site, and had values up to fourfold, or 1.5 eV, apart. RPBE has no dispersion term, so can put a state that dispersion binds, as it does a large adsorbed molecule, far too high. The methods' agreement is therefore also counted without it."}, {"for": ["Me"], "about": "Plane-wave PAW DFT on slabs in VASP 6.6.1, with no zero-point terms. A learned potential proposed the structures, r²SCAN+rVV10 converged them, and any other method is a single point on those. This sort of step hasn't been checked against measurements. Where 17 of our saddles' energies from the gas were set against experiments, mostly for small molecules on silicon and metals, r²SCAN+rVV10 was off by 0.38 eV on average (70% of their mean size), and too low in 16. On the same structures the error was 0.30 eV (55%) in rev-vdW-DF2, 0.28 eV (51%) in RPBE. These checks, and any counts of repeated searches, are from calculations in our DFT code, another code. On our DFT code's structures for 81 cases, VASP's barriers and energies differed from that code's by a mean 0.016 eV in r²SCAN+rVV10 (1.4% of their mean size), by 0.009 eV or less in HSE06-D3(BJ) and RPBE (under 1%), and by 0.031 eV in rev-vdW-DF2 (3%). In the 38 quickest of 64 cases that were repeated whole, r²SCAN+rVV10's values differed by a median 0.013 eV (1%). But three of those searches ended with another path or site, and had values up to fourfold, or 1.5 eV, apart. RPBE has no dispersion term, so can put a state that dispersion binds, as it does a large adsorbed molecule, far too high. The methods' agreement is therefore also counted without it. A value “on a cluster” is a hybrid's on the slab, corrected to the named method on a cluster that is cut from it, and so isn't independent of that hybrid's."}], "members": [{"member": "Cl", "note": "Its own record lists a doubt. Its saddle is very loose, or another motion's.", "r²SCAN+rVV10": 1.17, "HSE06-D3(BJ)": 0.82, "rev-vdW-DF2": 1.02, "RPBE": 2.23}, {"member": "Me", "r²SCAN+rVV10": 1.12, "HSE06-D3(BJ)": 0.93, "rev-vdW-DF2": 1.04, "RPBE": 2.24, "ωB97M-V on a cluster": 1.28}], "agreement": {"margin": 0.03, "all methods but RPBE and ωB97M-V on a cluster": {"on_each_member's_sign": {"agree": 2, "disagree": 0}, "on_each_pair's_order": {"agree": 0, "disagree": 1}}, "all methods": {"on_each_member's_sign": {"agree": 2, "disagree": 0}, "on_each_pair's_order": {"agree": 0, "disagree": 1}}, "HSE06-D3(BJ) against r²SCAN+rVV10": {"on_each_member's_sign": {"agree": 2, "disagree": 0}, "on_each_pair's_order": {"agree": 0, "disagree": 1}, "mean_difference": -0.27, "mean_absolute_difference_as_percent_of_the_mean_size": 23.6, "mean_absolute_difference_in_changes_between_members_as_percent_of_their_mean_size": 320.0}, "rev-vdW-DF2 against r²SCAN+rVV10": {"on_each_member's_sign": {"agree": 2, "disagree": 0}, "on_each_pair's_order": {"agree": 0, "disagree": 0, "too_close_to_tell": 1}, "mean_difference": -0.115, "mean_absolute_difference_as_percent_of_the_mean_size": 10.0, "mean_absolute_difference_in_changes_between_members_as_percent_of_their_mean_size": 140.0}, "RPBE against r²SCAN+rVV10": {"on_each_member's_sign": {"agree": 2, "disagree": 0}, "on_each_pair's_order": {"agree": 0, "disagree": 0, "too_close_to_tell": 1}, "mean_difference": 1.09, "mean_absolute_difference_as_percent_of_the_mean_size": 95.2, "mean_absolute_difference_in_changes_between_members_as_percent_of_their_mean_size": 120.0}}}, {"quantity": "the adsorption energy, in eV", "methods_and_checks": [{"for": ["Cl"], "about": "Plane-wave PAW DFT on slabs in VASP 6.6.1, with no zero-point terms. A learned potential proposed the structures, r²SCAN+rVV10 converged them, and any other method is a single point on those. This sort of step hasn't been checked against measurements. Where 17 of our saddles' energies from the gas were set against experiments, mostly for small molecules on silicon and metals, r²SCAN+rVV10 was off by 0.38 eV on average (70% of their mean size), and too low in 16. On the same structures the error was 0.30 eV (55%) in rev-vdW-DF2, 0.28 eV (51%) in RPBE. These checks, and any counts of repeated searches, are from calculations in our DFT code, another code. On our DFT code's structures for 81 cases, VASP's barriers and energies differed from that code's by a mean 0.016 eV in r²SCAN+rVV10 (1.4% of their mean size), by 0.009 eV or less in HSE06-D3(BJ) and RPBE (under 1%), and by 0.031 eV in rev-vdW-DF2 (3%). In the 38 quickest of 64 cases that were repeated whole, r²SCAN+rVV10's values differed by a median 0.013 eV (1%). But three of those searches ended with another path or site, and had values up to fourfold, or 1.5 eV, apart. RPBE has no dispersion term, so can put a state that dispersion binds, as it does a large adsorbed molecule, far too high. The methods' agreement is therefore also counted without it."}, {"for": ["Me"], "about": "Plane-wave PAW DFT on slabs in VASP 6.6.1, with no zero-point terms. A learned potential proposed the structures, r²SCAN+rVV10 converged them, and any other method is a single point on those. This sort of step hasn't been checked against measurements. Where 17 of our saddles' energies from the gas were set against experiments, mostly for small molecules on silicon and metals, r²SCAN+rVV10 was off by 0.38 eV on average (70% of their mean size), and too low in 16. On the same structures the error was 0.30 eV (55%) in rev-vdW-DF2, 0.28 eV (51%) in RPBE. These checks, and any counts of repeated searches, are from calculations in our DFT code, another code. On our DFT code's structures for 81 cases, VASP's barriers and energies differed from that code's by a mean 0.016 eV in r²SCAN+rVV10 (1.4% of their mean size), by 0.009 eV or less in HSE06-D3(BJ) and RPBE (under 1%), and by 0.031 eV in rev-vdW-DF2 (3%). In the 38 quickest of 64 cases that were repeated whole, r²SCAN+rVV10's values differed by a median 0.013 eV (1%). But three of those searches ended with another path or site, and had values up to fourfold, or 1.5 eV, apart. RPBE has no dispersion term, so can put a state that dispersion binds, as it does a large adsorbed molecule, far too high. The methods' agreement is therefore also counted without it. A value “on a cluster” is a hybrid's on the slab, corrected to the named method on a cluster that is cut from it, and so isn't independent of that hybrid's."}], "members": [{"member": "Cl", "note": "Its own record lists a doubt.", "r²SCAN+rVV10": -0.57, "HSE06-D3(BJ)": -0.81, "rev-vdW-DF2": -0.6, "RPBE": 0.47}, {"member": "Me", "r²SCAN+rVV10": -0.49, "HSE06-D3(BJ)": -0.64, "rev-vdW-DF2": -0.52, "RPBE": 0.39, "ωB97M-V on a cluster": -0.6}], "agreement": {"margin": 0.03, "all methods but RPBE and ωB97M-V on a cluster": {"on_each_member's_sign": {"agree": 2, "disagree": 0}, "on_each_pair's_order": {"agree": 1, "disagree": 0}}, "all methods": {"on_each_member's_sign": {"agree": 0, "disagree": 2}, "on_each_pair's_order": {"agree": 0, "disagree": 1}}, "HSE06-D3(BJ) against r²SCAN+rVV10": {"on_each_member's_sign": {"agree": 2, "disagree": 0}, "on_each_pair's_order": {"agree": 1, "disagree": 0}, "mean_difference": -0.195, "mean_absolute_difference_as_percent_of_the_mean_size": 36.8, "mean_absolute_difference_in_changes_between_members_as_percent_of_their_mean_size": 112.5}, "rev-vdW-DF2 against r²SCAN+rVV10": {"on_each_member's_sign": {"agree": 2, "disagree": 0}, "on_each_pair's_order": {"agree": 1, "disagree": 0}, "mean_difference": -0.03, "mean_absolute_difference_as_percent_of_the_mean_size": 5.7, "mean_absolute_difference_in_changes_between_members_as_percent_of_their_mean_size": 0.0}, "RPBE against r²SCAN+rVV10": {"on_each_member's_sign": {"agree": 0, "disagree": 2}, "on_each_pair's_order": {"agree": 0, "disagree": 1}, "mean_difference": 0.96, "mean_absolute_difference_as_percent_of_the_mean_size": 181.1, "mean_absolute_difference_in_changes_between_members_as_percent_of_their_mean_size": 200.0}}}, {"quantity": "the reaction energy, in eV", "methods_and_checks": [{"for": ["Cl"], "about": "Plane-wave PAW DFT on slabs in VASP 6.6.1, with no zero-point terms. A learned potential proposed the structures, r²SCAN+rVV10 converged them, and any other method is a single point on those. This sort of step hasn't been checked against measurements. Where 17 of our saddles' energies from the gas were set against experiments, mostly for small molecules on silicon and metals, r²SCAN+rVV10 was off by 0.38 eV on average (70% of their mean size), and too low in 16. On the same structures the error was 0.30 eV (55%) in rev-vdW-DF2, 0.28 eV (51%) in RPBE. These checks, and any counts of repeated searches, are from calculations in our DFT code, another code. On our DFT code's structures for 81 cases, VASP's barriers and energies differed from that code's by a mean 0.016 eV in r²SCAN+rVV10 (1.4% of their mean size), by 0.009 eV or less in HSE06-D3(BJ) and RPBE (under 1%), and by 0.031 eV in rev-vdW-DF2 (3%). In the 38 quickest of 64 cases that were repeated whole, r²SCAN+rVV10's values differed by a median 0.013 eV (1%). But three of those searches ended with another path or site, and had values up to fourfold, or 1.5 eV, apart. RPBE has no dispersion term, so can put a state that dispersion binds, as it does a large adsorbed molecule, far too high. The methods' agreement is therefore also counted without it."}, {"for": ["Me"], "about": "Plane-wave PAW DFT on slabs in VASP 6.6.1, with no zero-point terms. A learned potential proposed the structures, r²SCAN+rVV10 converged them, and any other method is a single point on those. This sort of step hasn't been checked against measurements. Where 17 of our saddles' energies from the gas were set against experiments, mostly for small molecules on silicon and metals, r²SCAN+rVV10 was off by 0.38 eV on average (70% of their mean size), and too low in 16. On the same structures the error was 0.30 eV (55%) in rev-vdW-DF2, 0.28 eV (51%) in RPBE. These checks, and any counts of repeated searches, are from calculations in our DFT code, another code. On our DFT code's structures for 81 cases, VASP's barriers and energies differed from that code's by a mean 0.016 eV in r²SCAN+rVV10 (1.4% of their mean size), by 0.009 eV or less in HSE06-D3(BJ) and RPBE (under 1%), and by 0.031 eV in rev-vdW-DF2 (3%). In the 38 quickest of 64 cases that were repeated whole, r²SCAN+rVV10's values differed by a median 0.013 eV (1%). But three of those searches ended with another path or site, and had values up to fourfold, or 1.5 eV, apart. RPBE has no dispersion term, so can put a state that dispersion binds, as it does a large adsorbed molecule, far too high. The methods' agreement is therefore also counted without it. A value “on a cluster” is a hybrid's on the slab, corrected to the named method on a cluster that is cut from it, and so isn't independent of that hybrid's."}], "members": [{"member": "Cl", "note": "Its own record lists a doubt.", "r²SCAN+rVV10": 0.92, "HSE06-D3(BJ)": 0.54, "rev-vdW-DF2": 0.74, "RPBE": 1.29}, {"member": "Me", "r²SCAN+rVV10": -0.83, "HSE06-D3(BJ)": -1.07, "rev-vdW-DF2": -0.89, "RPBE": -0.14, "ωB97M-V on a cluster": -0.86}], "agreement": {"margin": 0.03, "all methods but RPBE and ωB97M-V on a cluster": {"on_each_member's_sign": {"agree": 2, "disagree": 0}, "on_each_pair's_order": {"agree": 1, "disagree": 0}}, "all methods": {"on_each_member's_sign": {"agree": 2, "disagree": 0}, "on_each_pair's_order": {"agree": 1, "disagree": 0}}, "HSE06-D3(BJ) against r²SCAN+rVV10": {"on_each_member's_sign": {"agree": 2, "disagree": 0}, "on_each_pair's_order": {"agree": 1, "disagree": 0}, "mean_difference": -0.31, "mean_absolute_difference_as_percent_of_the_mean_size": 35.4, "mean_absolute_difference_in_changes_between_members_as_percent_of_their_mean_size": 8.0}, "rev-vdW-DF2 against r²SCAN+rVV10": {"on_each_member's_sign": {"agree": 2, "disagree": 0}, "on_each_pair's_order": {"agree": 1, "disagree": 0}, "mean_difference": -0.12, "mean_absolute_difference_as_percent_of_the_mean_size": 13.7, "mean_absolute_difference_in_changes_between_members_as_percent_of_their_mean_size": 6.9}, "RPBE against r²SCAN+rVV10": {"on_each_member's_sign": {"agree": 2, "disagree": 0}, "on_each_pair's_order": {"agree": 1, "disagree": 0}, "mean_difference": 0.53, "mean_absolute_difference_as_percent_of_the_mean_size": 60.6, "mean_absolute_difference_in_changes_between_members_as_percent_of_their_mean_size": 18.3}}}]}